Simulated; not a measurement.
{"formula": "Rb2CoNp3O12", "space_group": "R-3m", "property": "relaxed structure and formation energy", "method": {"name": "r²SCAN", "program": "dft", "known_error": "On compounds of Pa to Cm in our tests, with or without rVV10, it missed over 50 measured formation enthalpies by 0.07 to 0.08 eV per atom and 147 volumes by 2.2% on average."}, "notes": ["A learned potential took the relaxation's first steps, and DFT finished it. No distortion of lower symmetry was looked for, except any that an order of spins or orbitals brings, so the crystal may be unstable against one.", "The values with spin–orbit coupling rest on a further run, with no atom moved and the spins started along c. All the others leave it out. With Pa to Cm we haven't tested the coupling's effect on the formation energy against measurement, and it can differ much between functionals and between programs.", "The hull is built from a list of measured and predicted phases of these elements, in the same method. Most of those were relaxed by a learned potential and then loosely by DFT, which in a few left the potential's cell as it was.", "In our tests the cohesive energies of 22 transition metals missed by 0.4 eV per atom on average, and a compound carries its elements' errors in proportion.", "In our tests the cohesive energies of Th to Cm missed by up to 1 eV per atom.", "A label such as O1 counts that element's sites, in the structure's order.", "Our list of phases has no other structure of this formula, so none was compared.", "A partly filled 5f shell has several states in r²SCAN, and a calculation can end in one that is up to 0.1 eV per atom above the lowest, with another gap and another ranking of the magnetic orders.", "The moments on neptunium are the spins alone, without the orbital moment, which opposes the spin and is usually as large or larger. The real moments on neptunium, and their order, may be quite different, or they may vanish.", "Neptunium has no stable isotope, so this crystal is radioactive.", "Its two gaps alone don't show whether spin–orbit coupling has inverted the bands.", "With spin–orbit coupling a gap in r²SCAN is usually too narrow, unless the bands are inverted, so it needn't be nearer the real one than the gap without.", "r²SCAN can choose the wrong magnetic order, or give one to a crystal that really has none."], "values": {"formation_energy_eV_per_atom": -2.544, "energy_above_hull_meV_per_atom": 62, "cohesive_energy_eV_per_atom": 5.51, "band_gap_eV": 0.65, "gap_is_direct": false, "least_direct_gap_eV": 0.67, "density_g_per_cm3": 6.36, "volume_Å3_per_atom": 16.42, "magnetic_order": "ferromagnetic", "kind_of_order_is_decided_in_this_method": true, "net_moment_μB_per_formula_unit": 2.0, "formation_energy_with_spin_orbit_eV_per_atom": -2.598, "band_gap_with_spin_orbit_eV": 0.43, "dimensions_of_bonding": 3, "is_polar": false, "nearest_neighbours_Å": {"Co–O": 1.88, "Np–O": 1.92, "Rb–O": 3.21}, "neighbours": {"Rb": "9 O (3 at 3.21 and 6 at 3.36 Å) [9 more O at 3.91 to 3.96 Å]", "Co": "6 O at 1.88 Å [CoO₆ octahedron]", "Np": "6 O (2 at 1.92 and 4 at 2.11 Å) [NpO₆ octahedron, uneven bonds]", "O1": "1 Co at 1.88 Å, 1 Np at 1.92 Å and 1 Rb at 3.36 Å", "O2": "2 Np at 2.11 Å (133° apart) and 2 Rb at 3.21 and 3.36 Å"}, "shortest_distances_of_other_pairs_Å": {"Co–Np": 3.61, "Np–Np": 3.88}, "lowest_mixture_of_other_formulas": [{"formula": "Rb2Np2O7", "space_group": "Imma", "share_of_atoms": 0.535, "formation_energy_eV_per_atom": -2.879, "structure_is_by_analogy": true}, {"formula": "NpO3", "space_group": "I4/mcm", "share_of_atoms": 0.278, "formation_energy_eV_per_atom": -2.971, "structure_is_by_analogy": true}, {"formula": "RbCo4O8", "space_group": "I4/m", "share_of_atoms": 0.181, "formation_energy_eV_per_atom": -1.333, "structure_is_by_analogy": true}, {"formula": "O2", "space_group": "C2/m", "share_of_atoms": 0.007, "formation_energy_eV_per_atom": -0.028, "structure_is_from": "the Materials Project"}], "energy_above_that_mixture_meV_per_atom": 62}, "structure": {"cell": {"a": 7.762, "c": 16.996}, "sites": [["Rb", "6c", 0, 0, 0.3695], ["Co", "3a", 0, 0, 0], ["Np", "9d", 0.5, 0, 0.5], ["O", "18h", 0.1161, 0.8839, 0.9388], ["O", "18h", 0.1289, 0.8711, 0.2]], "relaxed_in": "r²SCAN", "before_relaxation": {"source": "a calculated one from the Alexandria database", "space_group": "R-3m", "cell": {"a": 7.808, "c": 17.273}, "sites": [["Rb", "6c", 0, 0, 0.3708], ["Co", "3a", 0, 0, 0], ["Np", "9d", 0.5, 0, 0.5], ["O", "18h", 0.117, 0.883, 0.9384], ["O", "18h", 0.1289, 0.8711, 0.1988]]}}, "notes_on_the_results": {"notes": ["Through its 6 O, Co shares corners with 6 Np. Through its 6 O, Np shares corners with 2 Co and 4 Np (Np–O–Np 133°). That count leaves out Rb.", "The formation energy is relative to bcc Rb, ferromagnetic fcc Co (lower in r²SCAN than its usual form), α-Np and O₂ molecules.", "In its magnetic order, a distortion strains the crystal by up to 0.6% and shifts atoms by up to 0.07 Å, which is averaged out in the structure that is given. Before that averaging, 2/3 of Np has 6 O (2 at 1.91, 2 at 2.11 and 2 at 2.17 Å) and 1/3 has 6 O (2 at 1.92 and 4 at 2.06 Å).", "The band gap runs from the top of the valence bands at the zone-boundary point k = (0, 0.5, 1) in the majority spin to the bottom of the conduction bands at Γ in the other. The least direct gap within one spin lies at the zone-boundary point k = (0, 0, 1.5). r²SCAN puts the filled 5f levels of neptunium too high and the empty ones too low, so the real gap may be much wider than r²SCAN's, as it was by 1.5 to 2 eV in our tests of three dioxides. Here k is in the reciprocal axes of the conventional cell."]}, "run_times": {"relaxation_and_ground_state": ["The learned potential PET-OMat, first guess at the structure, which DFT may not use (18 atoms): 15 s on 4 vCPUs (AMD EPYC).", "r²SCAN single point, 5 runs (18 atoms): from 26 s to 68 s (both of those: 4×4×4 k-mesh, spin-polarised, light settings) on 4 vCPUs (Intel Xeon), summing to 4.1 min.", "r²SCAN single point, 22 runs (spin-polarised): from 18 s (36 atoms, 32 k-points, light settings) to 9.9 min (36 atoms, 160 k-points) on 16 vCPUs, summing to 41 min.", "r²SCAN relaxation, 6 runs (spin-polarised): from 61 s (18 atoms, 5×5×5 k-mesh, 5 steps) to 21 min (36 atoms, 60 k-points, 15 steps) on 16 vCPUs (Intel Xeon), summing to 38 min.", "r²SCAN single point with band energies, 3 runs (18 atoms, spin-polarised): from 34 s (48 k-points, bands at 17 k-points) to 73 s (5×5×5 k-mesh, bands at 146 k-points) on 16 vCPUs (Intel Xeon), summing to 2.8 min.", "r²SCAN+SOC single point with band energies, 2 runs (18 atoms, 48 k-points): 4.4 min (bands at 17 k-points) and 13 min (with a search for the band edges over many further k-points) on 16 vCPUs (Intel Xeon).", "Together these used 27 vCPU-hours."]}}